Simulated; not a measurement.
{"formula": "BeAl2O4", "space_group": "Pnma", "property": "the electronic and static permittivities, Born charges and optical vibrations at Γ", "method": {"name": "the dielectric response, starting from the crystal as relaxed in r²SCAN", "program": "our DFT code", "run_in": "r²SCAN", "as_run": ["Our DFT code calculated the response to a field and the vibrations at Γ by perturbation theory in r²SCAN, for the relaxed crystal."], "by_quantity": ["birefringence: r²SCAN, of the electrons alone, at long wavelengths; in size", "refractive index: r²SCAN, of the electrons alone, at long wavelengths"], "in_general": "Perturbation theory gives the electronic permittivity and, except in most magnets, the Born charges. Where it can't take the ground state's functional, another stands in. Harmonic vibrations give the ions' part. Against measurements, r²SCAN's electronic permittivity was typically 5% off (HSE06's 2%), at worst 31% high or 66% low, and the top frequency 3%. Across 120 crystals, r²SCAN's static permittivity was typically 4% off below 20, and 21% above. Our DFT code gives the electrons' response and force constants. A repeat uses VASP. Our own scripts take slopes where runs give only forces or Berry phases, impose symmetry and sum rules, find the modes, and apply Gonze and Lee's formulas."}, "notes": ["Our DFT code calculated the response to a field and the vibrations at Γ by perturbation theory in r²SCAN, for the relaxed crystal."], "values": {"electronic_permittivity": 2.99, "static_permittivity": 8.8, "refractive_index": 1.729, "birefringence": 0.007, "lowest_optical_vibration_at_Γ_in_cm⁻¹": 161, "highest_vibration_at_Γ_without_the_longitudinal_shift_in_cm⁻¹": 974, "highest_vibration_at_Γ_with_the_longitudinal_shift_in_cm⁻¹": 1099}, "structure": {"cell": {"a": 9.403, "b": 5.473, "c": 4.422}, "sites": [["Be", "4c", 0.0925, 0.25, 0.4328], ["Al", "4a", 0, 0, 0], ["Al", "4c", 0.2726, 0.25, 0.9949], ["O", "4c", 0.0903, 0.25, 0.7868], ["O", "4c", 0.4333, 0.25, 0.241], ["O", "8d", 0.1632, 0.0157, 0.2568]], "relaxed_in": "r²SCAN", "starting_structure": "a measured one from the Crystallography Open Database"}, "notes_on_the_results": {"notes": ["Electronic permittivity ε∞, with the ions held: 2.98 along a, 3.00 along b and 2.98 along c, with a mean of 2.99. Well below the gap and above the vibrations, the mean gives a refractive index of 1.729, and the birefringence is 0.007.", "Born charges in e, as means over directions: Be +1.77 (principal values +1.62, +1.71 and +1.97), Al1 +2.85 (principal values +2.67, +2.72 and +3.15), Al2 +3.05, O1 −1.92 (principal values −2.18, −1.79 and −1.78), O2 −1.92 (principal values −2.21, −1.80 and −1.75), O3 −1.92 (principal values −2.21, −1.81 and −1.73).", "Static permittivity, with the ions free and the cell held: 9.22 along a, 8.97 along b and 8.18 along c, with a mean of 8.79. Of the 5.80 that the ions add to the mean, 0.86 comes from the vibration at 496 cm⁻¹ (kinetic energy 65% Al, 24% O and 12% Be), 0.68 from that at 523 cm⁻¹ (65% O and 33% Al) and 0.60 from that at 428 cm⁻¹ (56% Al, 28% O and 16% Be). The lowest vibration that adds 0.1 or more is at 357 cm⁻¹ (75% Al and 20% O), and adds 0.34. The polar vibrations' mean frequency, weighted by what each adds and taken over inverse squares, is 484 cm⁻¹.", "Optical vibrations at Γ, without the longitudinal shift, run from 161 to 974 cm⁻¹, and number 81. The lowest one's kinetic energy is 48% Al and 44% O, and the highest one's 78% Be and 17% O. With the field that a long polar wave brings, the highest frequency in any direction is 1099 cm⁻¹, and that vibration's kinetic energy is 60% Be and 34% O."]}, "run_times": {"this_calculation": ["Our DFT code, r²SCAN DFPT Γ-point phonons, permittivity and Born charges with their ground state (28 atoms, 48 k-points): 5.2 min on 16 vCPUs (Intel Xeon)."]}}